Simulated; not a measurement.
{"formula": "YB6", "space_group": "Pm-3m", "property": "relaxed structure and ground state", "method": {"name": "PBE+D3", "program": "dft", "in_general": "The crystal is relaxed with density functional theory in a plane-wave PAW code, using PBE+D3, with spin. That is PBE, a GGA functional, with the D3(BJ) correction for dispersion forces. DFT starts from a learned potential's guess (PET-MAD or PET-OMat) where that lies near the starting structure, and from the starting structure too where the guess goes far. A few collinear magnetic orders are tried wherever a moment survives, and the relaxation keeps the starting symmetry unless such an order lowers it. All this is at 0 K, for perfectly ordered crystals, without zero-point energy, spin–orbit coupling or a Hubbard U."}, "values": {"volume_Å3_per_atom": 9.61, "density_g_per_cm3": 3.8, "formation_energy_eV_per_atom": -0.42, "band_gap_eV": 0.0, "magnetic_order": "none"}, "structure": {"cell": {"a": 4.067}, "sites": [["Y", "1a", 0, 0, 0], ["B", "6f", 0.1986, 0.5, 0.5]], "relaxed_in": "PBE+D3", "starting_structure": "a calculated one from the Materials Project", "before_relaxation": {"space_group": "Pm-3m", "cell": {"a": 4.09}, "sites": [["Y", "1a", 0, 0, 0], ["B", "6f", 0.1989, 0.5, 0.5]]}}, "notes_on_the_results": {"notes": ["Relaxed YB₆: space group Pm-3m, 7 atoms in the primitive cell, 9.61 Å³ per atom, 3.80 g/cm³", "Neighbours: Y has 24 B at 2.99 Å. B has 5 B (1 at 1.62 and 4 at 1.73 Å) and 4 Y at 2.99 Å.", "Formation energy: −0.420 eV per atom, from hcp Y (space group P6_3/mmc) and α-rhombohedral B (space group R-3m).", "Magnetism: no moments survive from a start with parallel spins.", "Band gap (PBE+D3): none, so it is a metal. The density of states at the Fermi level, averaged over about 0.1 eV, is 0.12 per eV per atom."]}, "run_times": {"this_calculation": ["PBE+D3 single point, 4 runs (7 atoms): from 1 s (1,372 k-points) to 2 s (128 k-points, spin-polarised) on 4 vCPUs (AMD EPYC), summing to 5 s.", "PBE+D3 relaxation (7 atoms, 9×9×9 k-mesh, 4 steps): 3 s on 4 vCPUs (AMD EPYC).", "PBE+D3 single point with band energies (7 atoms, 686 k-points, bands at 140 k-points): 3 s on 4 vCPUs (AMD EPYC).", "s-dftd3, D3 dispersion energies at several volumes (7 atoms): 2 s on 4 vCPUs (AMD EPYC).", "Together these used 52 vCPU-seconds."]}}